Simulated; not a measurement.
{"formula": "V3S4", "space_group": "P6_3/m", "property": "band gap", "method": {"name": "HSE06, without phonons or spin–orbit coupling", "program": "dft", "known_error": "In our tests on 44 magnetic insulators of 3d metals, HSE06 missed the measured gap, mostly an edge of absorption, by 0.7 eV on average, and was usually too wide."}, "notes": ["Whether the gap is direct is judged in the zone of the magnetic cell, which is twice as large as the crystal's primitive cell and folds its bands.", "HSE06 can open a false gap in a magnetic chalcogenide, pnictide or intermetallic compound of V, Cr, Fe, Co or Ni that is really a metal, or make a real gap far too wide: in one of our tests three times the measured one.", "The remaining notes are on the crystal's structure and ground state.", "A real form can lie above another if it is made at high pressure or temperature. DFT can also misrank two forms, as r²SCAN puts rutile above anatase, and hcp Co above bcc.", "r²SCAN can give a metal moments that are too large, or that the real one lacks, and can choose the wrong order.", "r²SCAN's large moments on V made several metals' volumes over 5% too large in our tests."], "caution": "The crystal's structure or ground state is in some doubt; see the notes after the results.", "values": {"band_gap_eV": 1.09, "gap_type": "indirect", "least_direct_gap_eV": 1.15}, "structure": {"cell": {"a": 9.297, "c": 3.442}, "sites": [["V", "6h", 0.4857, 0.1306, 0.25], ["S", "2c", "1/3", "2/3", 0.25], ["S", "6h", 0.3551, 0.3091, 0.25]], "relaxed_in": "r²SCAN", "starting_structure": "a measured one from the Crystallography Open Database"}, "ground_state": {"method": "r²SCAN", "program": "dft", "energy_above_hull_meV_per_atom": 47, "band_gap_eV": 0.0, "magnetic_order": "antiferromagnetic"}, "notes_on_the_results": {"notes": ["The structure was relaxed as a metal's, since r²SCAN leaves it no gap.", "The remaining notes are on the crystal's structure and ground state.", "Its volume ends 8% larger than in the measured structure from which it began, which is beyond the usual error.", "The crystal lies 47 meV per atom above another structure of this formula, a measured one (COD 1537894) in space group C2/m.", "A non-collinear magnetic order, of which none was calculated, is likely to be lower.", "In its magnetic order, a distortion strains the crystal by up to 0.8% and shifts atoms by up to 0.04 Å, which is averaged out in the structure that is given.", "The ground state's bands, in r²SCAN, touch or overlap only slightly, and that functional can close a real gap."]}, "run_times": {"this_property": ["HSE06 single point with band energies (28 atoms, 24 k-points, bands at 3 k-points, spin-polarised): 13 min on 32 vCPUs (AMD EPYC)."]}}